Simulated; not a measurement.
{"material": "amorphous SiO₂/largely crystalline HfO₂ with an oxide layer of 50% Al and 50% Ta", "family": "dipole layers between amorphous silica and largely crystalline hafnia", "design": {"dopant": "Ta", "codopant": "Al", "share": 50}, "added_cations_1e14_per_cm2": {"Al": 3.63, "Ta": 3.63}, "method": "Learned potentials made this structure. NEP89 quenched the two films, and PET-MAD relaxed them, and then, with every mass set to 25 u, melted the middle of the stack at 5000 K, held it at 3200 K for 4.5 ps, cooled it to 1400 K in 9 ps and then to 100 K, and relaxed it. r²SCAN at 500 eV (PAW, Γ point, dipole correction) then relaxed it for up to 12 steps, towards 0.12 eV/Å. Atoms tagged 0 stayed where the potentials put them, and those tagged 2 moved as one body. The undoped stacks' and crystalline oxides' values were calculated beforehand in the DFT code, with the same PAW files. A threshold shift is the vacuum step of a blank, which is the same stack with a layer of HfO₂, less this stack's.", "check_against_measurements": "This method missed its check: for six elements, differences between mean shifts were 0.32 V off, where 0.25 was allowed and predicting no change gives 0.44. That supports a large change's direction, and not its size. The other quantities are unchecked. Measured with Al alone, in other stacks: +40 mV for each 10¹⁴/cm² (Suarez-Segovia et al., IEEE Electron Device Letters), and +0.12 V for 0.56 nm of its oxide (Zheng et al., IEEE Transactions on Electron Devices, 2022).", "limits": "There is no silicon channel, gate metal or fixed charge, and the layer was put at the interface by hand. The potentials have no explicit long-range electrostatics. PET-MAD's energies favour large dipoles more than r²SCAN's do, so it probably exaggerates differences between layers. The slab's free faces can set its gap. The melt's height is fixed by an assumed volume for each oxide, which the added thickness mostly repeats.", "note": "This is one small glass. Its step scatters from glass to glass by 0.6 to 1.2 V, depending on the layer, so only the mean of many is a prediction. A state's shares are as the DFT code divides it among the atoms, and another division would give other shares.", "zero_of_the_shifts": "The blank only adds HfO₂ to HfO₂, which should shift nothing, yet its vacuum step lies 0.26 ± 0.05 V from that of the stack with no layer, for an unknown cause. So the zero of these shifts is unsure by about that much, and those from the blank were mostly more negative than the measured ones.", "threshold_shift_of_all_cells_V": {"mean": 0.101, "standard_error": 0.066, "cells": 125, "mean_from_the_stack_with_no_layer": 0.368}, "r2SCAN": {"vacuum_step_hafnia_less_silica_eV": -1.806, "slab_gap_eV": 3.771, "highest_filled_state_shares": {"Si": 0.04, "O": 0.96, "Hf": 0.0, "Ta": 0.0, "Al": 0.0}, "lowest_empty_state_shares": {"Si": 0.0, "O": 0.33, "Hf": 0.08, "Ta": 0.58, "Al": 0.01}, "threshold_shift_V": 1.185, "largest_force_left_eV_per_angstrom": 0.067, "dopants": {"Al": {"effective_coordination_number": 4.1, "oxygen_bond_angstrom": 1.779, "share_of_its_oxygens_on_Si": 0.36, "share_of_its_oxygens_on_Hf": 0.64}, "Ta": {"effective_coordination_number": 5.33, "oxygen_bond_angstrom": 1.962, "share_of_its_oxygens_on_Si": 0.11, "share_of_its_oxygens_on_Hf": 0.67}}, "Si_O_Si_bridges": 44, "oxygens_on_one_Si": 9, "O_O_bonds": 0}, "structure_from_the_learned_potentials": {"cell_angstrom": [10.5, 10.5, 30.0], "elements": "Si O O Si Si O O O O Si O O O Si O Si O Si O O O O Si O Si Si Si Si O O Si O O O Si Si Si Si O O O O Si O O O Si O O O O O O O O Si O O O O O O O O O Si O Si O Si O Si O O O Hf O O Hf O Hf Hf Hf O O Hf Hf O Hf O O O Hf O Hf O O O O O Hf Hf O O Hf O Hf O O O O O O Hf Hf O O Hf O O O O O Hf O Hf O O O Hf O Hf O O O Hf Hf O O Hf O O O O Ta O Ta O O O Al Al O O O O O O O O Ta O O O Al Ta Al O", "tags": "011110101110101011011100011100110011010010000101001111111101111000100001212211212121211222211211112122212211112111122122121122222212211212112121111111111111111111111111", "positions_angstrom": [[6.169, 8.598, 8.879], [1.058, 9.824, 11.878], [9.862, 3.16, 10.203], [10.014, 9.827, 11.249], [7.472, 3.892, 14.388], [3.147, 6.063, 7.12], [1.694, 7.234, 11.862], [7.966, 6.501, 6.376], [5.397, 8.127, 10.211], [8.005, 7.992, 12.538], [1.984, 3.302, 14.634], [3.481, 0.656, 8.539], [6.36, 4.604, 13.459], [1.668, 5.991, 7.81], [2.787, 9.058, 16.68], [1.436, 3.488, 6.511], [1.976, 0.919, 14.773], [1.899, 2.062, 13.588], [7.749, 8.847, 9.07], [1.589, 0.778, 17.465], [4.933, 1.333, 10.566], [10.234, 5.837, 10.616], [9.06, 3.06, 6.856], [9.16, 4.525, 7.501], [2.323, 1.757, 8.727], [10.432, 4.309, 11.194], [4.849, 4.912, 12.892], [1.326, 6.165, 10.729], [2.502, 4.258, 5.498], [5.231, 5.897, 5.72], [8.77, 7.809, 9.785], [10.034, 2.541, 15.554], [0.892, 1.212, 9.249], [1.892, 6.64, 9.29], [5.068, 7.881, 11.767], [9.631, 1.981, 14.072], [6.396, 6.218, 6.864], [9.682, 5.621, 13.833], [6.425, 4.864, 7.801], [9.197, 1.808, 7.89], [9.053, 7.009, 13.321], [5.918, 7.503, 7.719], [6.14, 3.351, 7.224], [2.119, 2.193, 7.175], [5.834, 2.175, 8.293], [2.927, 2.779, 9.847], [3.899, 4.96, 6.147], [3.731, 8.814, 12.051], [10.445, 3.09, 5.916], [4.702, 3.563, 6.475], [2.05, 8.675, 14.041], [2.964, 1.871, 12.397], [1.587, 4.601, 11.255], [6.855, 3.279, 15.744], [4.801, 6.324, 12.062], [3.871, 2.457, 11.156], [4.592, 3.765, 11.745], [9.363, 0.63, 10.487], [7.493, 2.953, 6.341], [3.8, 4.992, 14.08], [7.958, 7.248, 11.068], [10.118, 8.625, 10.163], [9.802, 4.486, 12.671], [9.209, 6.753, 8.708], [0.376, 6.528, 6.889], [5.028, 0.92, 8.958], [8.841, 9.369, 12.289], [9.854, 1.72, 9.372], [5.696, 10.062, 8.458], [9.309, 6.097, 7.259], [1.32, 4.409, 7.87], [2.145, 8.692, 12.383], [7.337, 10.169, 22.685], [2.998, 6.409, 18.481], [2.083, 2.433, 24.45], [5.587, 3.805, 22.975], [9.097, 6.357, 20.93], [9.092, 8.791, 20.887], [3.839, 6.388, 24.078], [2.12, 8.726, 20.802], [2.087, 3.803, 22.977], [5.56, 9.879, 19.204], [9.086, 9.055, 22.978], [5.72, 3.566, 20.823], [5.59, 5.243, 24.501], [7.226, 2.128, 20.318], [0.337, 7.429, 20.417], [7.336, 7.643, 22.493], [0.339, 6.39, 24.078], [0.334, 7.642, 22.493], [9.087, 7.684, 24.451], [5.606, 8.71, 20.863], [2.191, 9.947, 18.722], [5.589, 10.493, 24.5], [1.217, 2.45, 16.544], [4.505, 10.116, 14.562], [7.527, 5.544, 19.18], [9.071, 3.568, 20.687], [2.084, 7.683, 24.453], [10.439, 8.338, 15.829], [2.086, 9.054, 22.979], [7.339, 6.39, 24.077], [3.832, 7.642, 22.494], [6.778, 3.165, 18.534], [0.337, 1.14, 24.075], [0.337, 10.168, 22.687], [0.359, 2.191, 20.358], [5.402, 6.196, 20.32], [3.93, 3.729, 19.036], [0.09, 5.724, 19.016], [0.333, 2.392, 22.491], [3.901, 8.556, 18.878], [2.099, 4.272, 16.885], [9.079, 9.692, 15.605], [7.306, 7.288, 20.454], [9.087, 10.493, 24.501], [3.83, 2.392, 22.492], [1.92, 4.736, 18.951], [0.339, 4.919, 22.688], [2.088, 10.492, 24.502], [2.028, 3.482, 20.773], [5.584, 2.435, 24.446], [9.129, 1.057, 20.245], [3.594, 7.275, 20.442], [2.09, 5.242, 24.502], [3.837, 1.141, 24.076], [9.084, 2.435, 24.447], [3.837, 4.918, 22.687], [5.585, 7.684, 24.449], [9.087, 3.806, 22.975], [4.954, 7.46, 15.366], [7.338, 1.141, 24.074], [3.836, 10.168, 22.688], [3.929, 0.579, 18.988], [4.832, 1.722, 16.819], [5.586, 9.056, 22.977], [3.8, 2.103, 20.343], [7.332, 2.394, 22.49], [0.594, 3.06, 18.559], [8.973, 9.9, 19.081], [9.088, 5.243, 24.501], [7.082, 0.704, 18.642], [7.338, 4.92, 22.685], [7.394, 8.605, 18.953], [5.899, 9.11, 15.292], [5.486, 9.021, 17.169], [4.004, 7.436, 17.063], [6.353, 8.319, 12.733], [5.613, 0.994, 20.691], [0.679, 5.898, 14.483], [2.442, 4.944, 15.182], [9.127, 5.065, 19.753], [5.259, 5.886, 17.571], [8.214, 2.637, 13.631], [7.029, 0.266, 15.862], [1.98, 6.129, 20.694], [7.642, 8.525, 14.8], [0.38, 2.144, 12.987], [2.587, 6.627, 15.911], [8.604, 4.977, 14.846], [6.556, 1.815, 16.904], [0.33, 8.91, 18.956], [1.886, 0.936, 20.263], [9.548, 0.396, 14.196], [1.231, 7.481, 15.169], [5.665, 4.758, 18.997], [2.857, 9.957, 15.136], [9.337, 0.09, 17.316]]}, "structure_after_r2SCAN": {"cell_angstrom": [10.5, 10.5, 30.0], "elements": "Si O O Si Si O O O O Si O O O Si O Si O Si O O O O Si O Si Si Si Si O O Si O O O Si Si Si Si O O O O Si O O O Si O O O O O O O O Si O O O O O O O O O Si O Si O Si O Si O O O Hf O O Hf O Hf Hf Hf O O Hf Hf O Hf O O O Hf O Hf O O O O O Hf Hf O O Hf O Hf O O O O O O Hf Hf O O Hf O O O O O Hf O Hf O O O Hf O Hf O O O Hf Hf O O Hf O O O O Ta O Ta O O O Al Al O O O O O O O O Ta O O O Al Ta Al O", "tags": "011110101110101011011100011100110011010010000101001111111101111000100001212211212121211222211211112122212211112111122122121122222212211212112121111111111111111111111111", "positions_angstrom": [[6.169, 8.598, 8.879], [1.015, 9.827, 11.839], [9.837, 3.156, 10.175], [9.963, 9.816, 11.226], [7.462, 3.866, 14.258], [3.147, 6.063, 7.12], [1.616, 7.197, 11.857], [7.966, 6.501, 6.376], [5.354, 8.115, 10.168], [7.982, 8.014, 12.657], [1.967, 3.25, 14.496], [3.481, 0.656, 8.539], [6.358, 4.624, 13.366], [1.668, 5.991, 7.81], [2.755, 8.989, 16.537], [1.436, 3.488, 6.511], [1.951, 0.876, 14.66], [1.889, 2.01, 13.464], [7.749, 8.847, 9.07], [1.541, 0.716, 17.326], [4.955, 1.322, 10.559], [10.19, 5.816, 10.606], [9.06, 3.06, 6.856], [9.16, 4.525, 7.501], [2.323, 1.757, 8.727], [10.424, 4.288, 11.156], [4.84, 4.911, 12.813], [1.283, 6.146, 10.7], [2.502, 4.258, 5.498], [5.231, 5.897, 5.72], [8.725, 7.775, 9.82], [10.011, 2.585, 15.399], [0.892, 1.212, 9.249], [1.892, 6.64, 9.29], [4.986, 7.885, 11.701], [9.629, 1.997, 13.923], [6.396, 6.218, 6.864], [9.696, 5.579, 13.768], [6.425, 4.864, 7.801], [9.197, 1.808, 7.89], [9.188, 6.975, 13.195], [5.918, 7.503, 7.719], [6.14, 3.351, 7.224], [2.119, 2.193, 7.175], [5.834, 2.175, 8.293], [2.952, 2.794, 9.81], [3.899, 4.96, 6.147], [3.636, 8.799, 11.933], [10.445, 3.09, 5.916], [4.702, 3.563, 6.475], [2.005, 8.643, 13.963], [2.987, 1.818, 12.32], [1.572, 4.583, 11.198], [6.844, 3.162, 15.573], [4.759, 6.325, 12.0], [3.892, 2.449, 11.108], [4.604, 3.76, 11.68], [9.341, 0.624, 10.464], [7.493, 2.953, 6.341], [3.789, 4.939, 13.994], [7.882, 7.293, 11.129], [10.079, 8.592, 10.18], [9.83, 4.412, 12.648], [9.209, 6.753, 8.708], [0.376, 6.528, 6.889], [5.028, 0.92, 8.958], [8.804, 9.388, 12.28], [9.854, 1.72, 9.372], [5.696, 10.062, 8.458], [9.309, 6.097, 7.259], [1.32, 4.409, 7.87], [2.07, 8.67, 12.308], [7.321, 10.037, 22.452], [3.023, 6.298, 18.305], [2.068, 2.302, 24.218], [5.572, 3.673, 22.742], [9.084, 6.227, 20.703], [9.056, 8.662, 20.652], [3.823, 6.257, 23.845], [2.116, 8.609, 20.558], [2.071, 3.672, 22.745], [5.555, 9.752, 18.963], [9.071, 8.923, 22.745], [5.72, 3.447, 20.593], [5.574, 5.111, 24.268], [7.215, 2.001, 20.088], [0.315, 7.306, 20.183], [7.32, 7.511, 22.261], [0.323, 6.258, 23.845], [0.318, 7.51, 22.26], [9.071, 7.553, 24.218], [5.607, 8.588, 20.63], [2.18, 9.83, 18.497], [5.573, 10.362, 24.268], [1.192, 2.398, 16.38], [4.448, 10.034, 14.394], [7.509, 5.406, 18.968], [9.057, 3.451, 20.463], [2.068, 7.552, 24.22], [10.393, 8.255, 15.714], [2.07, 8.922, 22.746], [7.323, 6.258, 23.844], [3.816, 7.51, 22.262], [6.745, 3.022, 18.299], [0.321, 1.009, 23.843], [0.321, 10.036, 22.454], [0.352, 2.063, 20.139], [5.387, 6.066, 20.09], [3.92, 3.596, 18.816], [0.079, 5.637, 18.798], [0.317, 2.26, 22.258], [3.938, 8.429, 18.654], [2.088, 4.212, 16.727], [9.067, 9.623, 15.395], [7.298, 7.163, 20.219], [9.071, 10.361, 24.268], [3.815, 2.26, 22.259], [1.909, 4.642, 18.769], [0.323, 4.787, 22.455], [2.072, 10.36, 24.269], [2.018, 3.363, 20.559], [5.569, 2.303, 24.214], [9.122, 0.933, 20.006], [3.585, 7.155, 20.216], [2.074, 5.11, 24.27], [3.822, 1.009, 23.843], [9.068, 2.303, 24.214], [3.822, 4.786, 22.455], [5.569, 7.553, 24.216], [9.072, 3.674, 22.742], [4.971, 7.335, 15.124], [7.322, 1.01, 23.841], [3.821, 10.036, 22.455], [3.916, 0.45, 18.769], [4.836, 1.544, 16.594], [5.571, 8.924, 22.744], [3.778, 1.964, 20.117], [7.317, 2.262, 22.258], [0.562, 2.988, 18.37], [8.959, 9.779, 18.848], [9.072, 5.112, 24.268], [7.073, 0.576, 18.411], [7.322, 4.789, 22.452], [7.383, 8.473, 18.704], [5.865, 8.988, 14.945], [5.469, 8.893, 16.882], [4.051, 7.325, 16.863], [6.209, 8.389, 12.704], [5.609, 0.867, 20.456], [0.692, 5.812, 14.444], [2.393, 4.898, 15.034], [9.118, 4.943, 19.517], [5.257, 5.771, 17.344], [8.2, 2.621, 13.474], [7.018, 0.084, 15.608], [1.963, 6.013, 20.495], [7.694, 8.41, 14.425], [0.384, 2.102, 12.84], [2.6, 6.582, 15.769], [8.565, 4.964, 14.755], [6.553, 1.655, 16.677], [0.306, 8.812, 18.741], [1.885, 0.825, 20.074], [9.588, 0.414, 14.111], [1.219, 7.431, 15.077], [5.649, 4.625, 18.776], [2.818, 9.91, 15.024], [9.295, 0.03, 17.093]]}, "run_times": ["melt and quench of 2 cells with the learned potential PET-MAD, 64 runs (168 atoms): 2,241 to 5,120 s each on 4 vCPUs (AMD EPYC, Intel Xeon).", "r²SCAN relaxation, 128 runs (168 atoms): 85 to 1,260 s each on 16 vCPUs (AMD EPYC, Intel Xeon).", "HSE06 single point, 3 runs (168 atoms): 426 to 1,190 s each on 16 vCPUs (AMD EPYC, Intel Xeon)."]}